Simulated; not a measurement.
{"formula": "Y3AsS6", "space_group": "Cmc2_1", "property": "effective masses", "method": {"name": "r²SCAN without spin–orbit coupling or phonons, as the bare bands' conductivity masses, averaged over each edge's carriers at 300 K", "program": "The DFT code and BoltzTraP2 26.3.1", "known_error": "In our tests against HSE06 with spin–orbit coupling, r²SCAN's mean masses were 8% off for the electrons of 12 semiconductors and 13% off for the holes of nine, which were mostly too light."}, "notes": ["A carrier's mass is the harmonic mean over directions.", "The distance to the next band is the least at one k-point, among the states within 0.1 eV of the edge.", "Coordinates of k are in the reciprocal axes of the conventional cell.", "The remaining notes are on the crystal's structure and ground state.", "The gap in r²SCAN is typically 20 to 30% too narrow, by our tests."], "structure": {"cell": {"a": 10.547, "b": 13.107, "c": 6.911}, "sites": [["Y", "4a", 0, 0.0994, 0], ["Y", "8b", 0.1865, 0.3973, 0.0733], ["As", "4a", 0, 0.3207, 0.638], ["S", "4a", 0, 0.276, 0.2107], ["S", "4a", 0, 0.4753, 0.8196], ["S", "8b", 0.1628, 0.2396, 0.7875], ["S", "8b", 0.1643, 0.0242, 0.2846]], "relaxed_in": "r²SCAN", "starting_structure": "a calculated one from the Alexandria database"}, "values": {"electron_mass_mₑ": 1.8, "electron_masses_by_direction_mₑ": {"along a": 1.1, "along c": 2.4, "along b": 3.1}, "electron_density_of_states_mass_mₑ": 4.4, "effective_density_of_conduction_states_at_300_K_per_cm3": 2.3e+20, "conduction_bottom_at": "near k = (0, 1, 0.17)", "distance_to_the_next_conduction_band_eV": 0.0, "hole_mass_mₑ": 1.2, "hole_masses_by_direction_mₑ": {"along c": 0.56, "along a": 2.0, "along b": 4.1}, "hole_density_of_states_mass_mₑ": 2.3, "effective_density_of_valence_states_at_300_K_per_cm3": 8.8e+19, "valence_top_at": "near k = (0, 0, 0.3)", "distance_to_the_next_valence_band_eV": 0.22}, "ground_state": {"method": "r²SCAN", "program": "dft", "energy_above_hull_meV_per_atom": 62, "magnetic_order": "none"}, "run_times": {"this_property": ["r²SCAN single point with band energies, 6 runs (20 atoms, 24 k-points): from 12 s (bands at 27 k-points) to 54 s (bands at 320 k-points) on 16 vCPUs (AMD EPYC), summing to 3.5 min.", "r²SCAN single point with band energies (20 atoms, 24 k-points, bands at 2 k-points): 15 s on 4 vCPUs (AMD EPYC).", "BoltzTraP2, band interpolation and Boltzmann transport (20 atoms, 8 bands, 500 irreducible k-points): 9 s on 4 vCPUs (AMD EPYC).", "Together these used 57 vCPU-minutes."]}}